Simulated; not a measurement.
{"formula": "SrRh3C", "space_group": "Pm-3m", "property": "orbital make-up of the electronic states", "method": {"name": "r²SCAN, with Löwdin's projections of the states", "program": "our DFT code", "known_error": "In our tests on 61 crystals, our DFT code and VASP agreed within 0.05 eV on a centre and 1 point on a share nine times in ten, but another choice of orbitals often changes a share by 10 to 60% of itself, and typically moves a centre by 0.1 eV, or by 0.3 for an early metal's d and 0.7 for a metal's p."}, "notes": ["Our DFT code projects the states on free atoms' orbitals, made orthogonal by Löwdin's method, and our own script averages over energy, so counts and shares are approximate.", "A shell's centre is the mean energy of the middle 80% of its filled states, over all its element's atoms, and its marks are the means around their 10% and 90% points. Its count includes its share of the bonds, so a formally empty shell has one too.", "Energies are from the Fermi level, and states are counted down to −12 eV, or −17 for C 2p. A shell may have gaps between its marks, so its centre is a mean and needn't be a level. Weight in a distant band can pull a mark far out, and the centre too.", "Densities of states are of both spins, and are converged to about 5%, except beside narrow peaks and in dips. Those at the Fermi level are averaged over about 0.1 eV, so beside a steep edge they take in its tail.", "The rest of the states lies in shells that aren't named, such as most elements' outer s, or in no orbital, as between the atoms. Most metals' empty p shells aren't projected on, so their neighbours' counts and shares take in part of that weight.", "The empty d shell of Sr is projected on for the shares, and not for the counts.", "The d shell of Sr is wide enough to take in part of the neighbours' states, so its weight at the Fermi level can be too high."], "caution": "The crystal's structure or ground state is in some doubt; see the notes after the results.", "structure": {"cell": {"a": 4.21}, "sites": [["Sr", "1a", 0, 0, 0], ["Rh", "3c", 0, 0.5, 0.5], ["C", "1b", 0.5, 0.5, 0.5]], "relaxed_in": "r²SCAN", "starting_structure": "a calculated one from the Alexandria database"}, "values": {"filled_shells": {"Rh 4d": {"electrons_per_atom": 8.3, "centre_eV": -2.25, "lower_mark_eV": -4.7, "upper_mark_eV": -0.8}, "C 2p": {"electrons_per_atom": 3.2, "centre_eV": -5.17, "lower_mark_eV": -6.7, "upper_mark_eV": -2.3}}, "states_at_the_fermi_level_per_eV_per_atom": 0.63, "mean_states_per_eV_per_atom_in_ranges_from_the_fermi_level": {"−1.5 to 0 eV": 1.16, "−0.3 to 0 eV": 0.72, "0 to 0.3 eV": 0.49, "0 to 1.5 eV": 0.44}, "shares_at_the_fermi_level_percent": {"Rh 4d": 90, "Sr 4d": 3, "C 2p": 1, "the rest": 5}, "states_at_the_fermi_level_per_eV_per_atom_of_its_element": {"Sr 4d": 0.11, "Rh 4d": 0.94, "C 2p": 0.042}}, "ground_state": {"method": "r²SCAN", "program": "our DFT code", "energy_above_hull_meV_per_atom": 59, "magnetic_order": "ferromagnetic", "kind_of_order_is_decided_in_this_method": false}, "notes_on_the_results": {"notes": ["Within 1.5 eV of the Fermi level the density of states, per eV and atom and averaged over about 0.1 eV, is highest (2.17) at −1.25 eV. Within 1.5 eV of the Fermi level it is lowest (0.14) at +0.50 eV.", "The remaining notes are on the crystal's structure and ground state.", "The magnetic order is undecided, since the lowest states are too close to rank with confidence. DFT often gives a metal weak moments that the real one lacks, so this one's may not be real."]}, "run_times": {"this_property": ["Our DFT code, r²SCAN single point with density of states, 2 runs (5 atoms, 9×9×9 k-mesh, 16×16×16 k-mesh for the density of states, spin-polarised): 31 to 53 s each on 4 vCPUs (Intel Xeon).", "Of these, the runs added for the analysis of the shells (methods run: r²SCAN) used 2.1 vCPU-minutes.", "Of these, the runs added for the analysis of the Fermi level (methods run: r²SCAN) used 3.5 vCPU-minutes.", "A calculation may also rest on runs that weren't added for it."]}}